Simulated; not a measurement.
{"formula": "Cu2HgGeS4", "space_group": "I-42m", "property": "point defect", "of": {"defect": "Mg on Cu's site"}, "method": {"name": "r²SCAN supercell at one k-point, searched from several starting structures in PBEsol, corrected for its size, and set against HSE06's band edges", "program": "VASP 6.6.1, with our DFT code for the band edges and the permittivity, and pydefect 0.10.1 for the correction", "known_error": "Twenty donors' levels were 0.15 eV from measured ones on average, but the seven deeper than 0.1 eV were 0.4 off and the worst 1.4; formation energies were 0.5 eV off for Schottky and Frenkel pairs, nearly all in halides, and a like calculation of neutral oxygen vacancies was 0.8 eV off."}, "notes": ["A DX centre isn't ruled out, since the search has missed that deep state of charge −1 in other such donors. Only the nearest neighbours are listed, so longer bonds may be left out.", "The remaining notes are on the crystal's structure and ground state.", "The ground state's two gaps alone don't show whether spin–orbit coupling has inverted the bands.", "r²SCAN puts Cu's and Ag's filled d levels too high, so such a compound's gap is typically 0.6 to 1.1 eV too narrow, and can close."], "caution": "Some of these results are doubtful; see the notes after them.", "values": {"host_band_gap_eV": 1.08, "stable_charges": [1, 0], "transition_levels": [{"charges": "+1/0", "above_valence_band_eV": 1.08, "below_conduction_band_eV": 0.01, "kind": "shallow donor"}], "formation_energy_with_fermi_level_at_valence_band_top_eV": {"+1": -0.08, "0": 1.0}, "formation_energy_with_fermi_level_in_mid_gap_eV": 0.47, "growth_for_these_energies": {"favours_the_defect": "most", "chemical_potentials_from_elements_at_0_K_eV": {"Mg": -2.99, "Cu": -0.42}, "in_equilibrium_with": ["elemental Hg", "solid Mg₂GeS₄ from the Materials Project"]}}, "structure": {"cell": {"a": 5.507, "c": 10.492}, "sites": [["Cu", "4d", 0, 0.5, 0.25], ["Hg", "2a", 0, 0, 0], ["Ge", "2b", 0, 0, 0.5], ["S", "8i", 0.2251, 0.2251, 0.365]], "relaxed_in": "r²SCAN", "starting_structure": "a measured one from the Crystallography Open Database"}, "ground_state": {"method": "r²SCAN", "program": "our DFT code", "energy_above_hull_meV_per_atom": 0, "magnetic_order": "none"}, "notes_on_the_results": {"notes": ["Charges from +1 to −1 were calculated, in a supercell of 48 atoms whose images lie 10.2 Å apart. There, at one mean-value k-point, away from Γ, VASP relaxed seven defect structures with PBEsol, and then, with r²SCAN, the best at each charge that the defect held. A relaxation stops, often at its first step in the second functional, once it is predicted to gain under 4 meV more in the first or 8 meV in the second, and that gain is counted. One that runs out of steps may have up to 50 meV left. The size correction (after Kumagai and Oba) uses a static permittivity of 12.3 to 15.0 by axis, from our DFT code's perturbation theory with r²SCAN. That functional gives this crystal a direct gap of only 0.31 eV, so the permittivity is a rough one, from a coarse k-mesh that avoids the points of high symmetry.", "Aligned by the mean electrostatic potential, HSE06's valence-band top lies 0.62 eV below r²SCAN's, and its conduction-band bottom 0.14 eV above r²SCAN's, whose gap is 0.33 eV with the supercell's settings. These values leave out spin–orbit coupling, which narrows the ground state's gap by 0.03 eV. Unless it is said below, a deep level stays put while those edges move, so its depth changes by that edge's shift.", "The level (+1/0) is shallow: no deeper state of its electron was found by a search that began in PBEsol, and a hydrogen-like model with a calculated band mass of 0.12 free-electron masses binds it by under 0.01 eV.", "At a charge of +1, it has 4 S at 2.42 Å, where Cu had 4 S at 2.30 Å.", "With the Fermi level less than 0.08 eV above the valence-band top its energy is below zero, so it would form until it had pushed the Fermi level back."]}, "run_times": {"this_property": ["Our DFT code, HSE06 single point with band energies (8 atoms, 5×5×5 k-mesh, bands at 2 k-points): 45 s on 16 vCPUs (AMD EPYC).", "Our DFT code, r²SCAN single point with band energies (8 atoms, 147 k-points, bands at 4 k-points): 6 s on 4 vCPUs (AMD EPYC).", "Our DFT code, r²SCAN DFPT permittivity and Born charges with their ground state (8 atoms, 75 k-points): 5.3 min on 4 vCPUs (AMD EPYC).", "Our DFT code, r²SCAN DFPT Γ-point phonons with their ground state (8 atoms, 75 k-points): 6.4 min on 16 vCPUs (AMD EPYC).", "pydefect, finite-size charge corrections, 7 runs: 2 s each on 4 vCPUs (Intel Xeon), summing to 14 s.", "Its runs, timed or not, include those on the perfect crystal, and any on an element, but not those behind its hull of competing phases."]}}